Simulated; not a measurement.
{"formula": "LiPdF4", "space_group": "P2_1/c", "property": "orbital make-up of the electronic states", "method": {"name": "r²SCAN, with Löwdin's projections of the states", "program": "our DFT code", "known_error": "In our tests on 61 crystals, our DFT code and VASP agreed within 0.05 eV on a centre and 1 point on a share nine times in ten, but another choice of orbitals often changes a share by 10 to 60% of itself, and typically moves a centre by 0.1 eV, or by 0.3 for an early metal's d and 0.7 for a metal's p."}, "notes": ["Our DFT code projects the states on free atoms' orbitals, made orthogonal by Löwdin's method, and our own script averages over energy, so counts and shares are approximate.", "A shell's centre is the mean energy of the middle 80% of its filled states, over all its element's atoms, and its marks are the means around their 10% and 90% points. Its count includes its share of the bonds, so a formally empty shell has one too.", "What a shell has below the lowest energy that is counted, as in the 2s bands of N, O and F, is left out, so its count can be short.", "Energies are from the valence-band top, and states are counted down to −12 eV. A shell may have gaps between its marks, so its centre is a mean and needn't be a level. Weight in a distant band can pull a mark far out, and the centre too.", "The shares of the highest filled and the lowest empty state are means over any states that are degenerate with them. Those within 0.3 eV can differ, since a flatter band nearby can outweigh that state.", "The rest of the states lies in shells that aren't named, such as most elements' outer s, or in no orbital, as between the atoms. Most metals' empty p shells aren't projected on, so their neighbours' counts and shares take in part of that weight.", "The remaining notes are on the crystal's structure and ground state.", "r²SCAN can choose the wrong magnetic order, or give one to a crystal that really has none."], "caution": "The crystal's structure or ground state is in some doubt; see the notes after the results.", "structure": {"cell": {"a": 5.541, "b": 4.681, "c": 5.869, "beta": 113.98}, "sites": [["Li", "2a", 0, 0, 0], ["Pd", "2d", 0.5, 0, 0.5], ["F", "4e", 0.1637, 0.195, 0.3436], ["F", "4e", 0.3392, 0.7086, 0.6392]], "relaxed_in": "r²SCAN", "starting_structure": "a calculated one from the Open Quantum Materials Database"}, "values": {"filled_shells": {"Pd 4d": {"electrons_per_atom": 7.9, "centre_eV": -2.77, "lower_mark_eV": -6.0, "upper_mark_eV": -0.5}, "F 2p": {"electrons_per_atom": 5.6, "centre_eV": -3.66, "lower_mark_eV": -5.8, "upper_mark_eV": -1.5}}, "shares_within_0.3_eV_of_the_valence_band_top_percent": {"Pd 4d": 56, "F 2p": 39, "the rest": 5}, "shares_within_0.3_eV_of_the_conduction_band_bottom_percent": {"Pd 4d": 62, "F 2p": 31, "the rest": 7}, "shares_of_the_highest_filled_state_percent": {"Pd 4d": 53, "F 2p": 42, "the rest": 4}, "shares_of_the_lowest_empty_state_percent": {"Pd 4d": 64, "F 2p": 28, "the rest": 7}}, "ground_state": {"method": "r²SCAN", "program": "our DFT code", "energy_above_hull_meV_per_atom": 15, "magnetic_order": "antiferromagnetic"}, "notes_on_the_results": {"notes": ["The remaining notes are on the crystal's structure and ground state.", "Without a U, the gap in r²SCAN of a compound with moments on an open d shell can be several times too narrow."]}, "run_times": {"this_property": ["Our DFT code, r²SCAN single point with density of states (24 atoms, 90 k-points, 720-point k-mesh for the density of states, spin-polarised): 2.9 min on 16 vCPUs (Intel Xeon)."]}}